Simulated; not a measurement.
{"formula": "Ca2Ag3AlSn4", "space_group": "P-4m2", "property": "plasma frequency and Fermi velocity", "method": {"name": "r²SCAN", "program": "The DFT code and BoltzTraP2 26.3.1", "known_error": "In our tests on 28 metals, its plasma frequencies missed the measured ones by 13% in the median and were mostly too high, most of all in the magnets Fe and FeSn, at 1.7 and 2.6 times the measured."}, "notes": ["BoltzTraP2 interpolated the bands from 1397 irreducible k-points. The sums over the Fermi surface are at 300 K, without spin–orbit coupling. The plasma frequency is Drude's, unscreened. All electrons are taken to have one mean free path λ, which isn't calculated. Correlations that make electrons heavier are left out."], "values": {"plasma_frequency_eV": 4.6, "rms_fermi_velocity_1e5_m_per_s": 9.55, "resistivity_times_mean_free_path_1e-16_ohm_m2": 23.3, "lowest_plasma_frequency_eV": 1.34, "highest_plasma_frequency_eV": 5.56, "resistivity_times_mean_free_path_along_best_axis_1e-16_ohm_m2": 16.1, "resistivity_times_mean_free_path_along_worst_axis_1e-16_ohm_m2": 213}, "structure": {"cell": {"a": 4.43, "c": 12.303}, "sites": [["Ca", "2g", 0, 0.5, 0.2495], ["Ag", "1a", 0, 0, 0], ["Ag", "2g", 0, 0.5, 0.6458], ["Al", "1b", 0.5, 0.5, 0], ["Sn", "1c", 0.5, 0.5, 0.5], ["Sn", "1d", 0, 0, 0.5], ["Sn", "2g", 0, 0.5, 0.8621]], "relaxed_in": "r²SCAN", "starting_structure": "a calculated one from the Alexandria database"}, "ground_state": {"method": "r²SCAN", "program": "dft", "energy_above_hull_meV_per_atom": 43, "magnetic_order": "none"}, "notes_on_the_results": {"notes": ["The plasma frequency is 5.56 eV in the ab plane and 1.34 along c, with a root mean square of 4.60. On their own k-mesh, these sums have 0.21 states per eV and atom at the Fermi level.", "The resistivity times λ is 16.1 × 10⁻¹⁶ Ω m² in the ab plane and 213 along c, with a harmonic mean of 23.3."]}, "run_times": {"this_property": ["r²SCAN single point with band energies (10 atoms, 196 k-points, bands at 45 k-points): 31 s on 4 vCPUs (AMD EPYC).", "r²SCAN single point with band energies, 8 runs (10 atoms, 196 k-points): from 15 s (bands at 98 k-points) to 57 s (bands at 1,397 k-points) on 16 vCPUs (AMD EPYC), summing to 4.3 min.", "BoltzTraP2, band interpolation and Boltzmann transport, 5 runs (10 atoms, 4 bands): from 8 s (45 irreducible k-points) to 27 s (1,397 irreducible k-points) on 4 vCPUs (AMD EPYC), summing to 69 s.", "Together these used 75 vCPU-minutes."]}}